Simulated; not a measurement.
{"formula": "NaLaSe2", "space_group": "R-3m", "property": "band gap under pressure", "method": {"name": "r²SCAN+rVV10, from cells of slightly less and more volume with the shape and atoms relaxed, at 0 K", "program": "dft", "known_error": "In our tests of r²SCAN on nine mostly stiff crystals without moments, the gap's dE/d ln V was on average 1.0 eV from the measured one and its dE/dP 7 meV per GPa, though a soft crystal's error per GPa can be many times that."}, "notes": ["The remaining notes are on the crystal's structure and ground state.", "The gap in r²SCAN+rVV10 is typically 20 to 30% too narrow, by our tests."], "values": {"gap_slope_with_pressure_meV_per_GPa": -69.6, "gap_slope_with_log_volume_eV": 2.58, "least_direct_gap_slope_with_log_volume_eV": 2.12, "hydrostatic_bulk_modulus_GPa": 37.0}, "structure": {"cell": {"a": 4.351, "c": 20.517}, "sites": [["Na", "3a", 0, 0, 0], ["La", "3b", 0, 0, 0.5], ["Se", "6c", 0, 0, 0.2474]], "relaxed_in": "r²SCAN+rVV10", "starting_structure": "a calculated one from the Materials Project"}, "ground_state": {"method": "r²SCAN+rVV10", "program": "dft", "energy_above_hull_meV_per_atom": 0, "band_gap_eV": 2.44, "magnetic_order": "none"}, "notes_on_the_results": {"notes": ["With 2% less and more volume (steps of 0.02 in ln V), and the shape and atoms relaxed, the pressure changes by +0.77 and −0.71 GPa, which is a bulk modulus of 37.0 GPa. Each 1% of volume changes a by 0.23% and c by 0.55%.", "The r²SCAN+rVV10 gap changes by −53 meV when squeezed and by +50 meV when stretched, so dE/d ln V is 2.58 eV and dE/dP is −69.6 meV per GPa.", "The least direct gap changes by −44 meV when squeezed and by +41 meV when stretched, so its dE/d ln V is 2.12 eV and its dE/dP is −57.3 meV per GPa."]}, "run_times": {"this_property": ["r²SCAN+rVV10 relaxation in a fixed cell, 5 runs (4 atoms, 392 k-points): from 8 s (1 step) to 13 s (3 steps) on 4 vCPUs (AMD EPYC), summing to 52 s.", "r²SCAN+rVV10 single point with band energies, 3 runs (4 atoms, 108 k-points, bands at 41 k-points): 5 to 7 s each on 4 vCPUs (AMD EPYC), summing to 18 s.", "Together these used 4.7 vCPU-minutes."]}}